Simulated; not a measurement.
{"formula": "PbInCrCl6", "space_group": "P312", "property": "magnetic ground state among collinear orders", "method": {"name": "r²SCAN+U+rVV10 (U = 1 eV on Cr)", "program": "dft", "known_error": "On oxides and halides with a U in our tests, it told rightly whether a magnet has a net moment or is an antiferromagnet in 158 of 184, missed measured ordered moments by 0.3 μB on average, and gave an order to 10 of 11 that really have none. Its competing phases and elements may have used any of our builds. Put on one zero, their energies agreed within 0.13 meV per atom in nine of ten, but about one magnetic run in fifty ended in another state."}, "notes": ["The moments are spins alone, and a site's is that within a sphere whose radius is about 0.4 of its atom's shortest bond.", "The values with spin–orbit coupling rest on a further run, with no atom moved and the spins started along c. All the others leave it out.", "In our tests on five chlorides and bromides, the gap in r²SCAN with a U was up to 1.5 eV too narrow."], "caution": "Some of these results are doubtful; see the notes after them.", "structure": {"cell": {"a": 6.935, "c": 6.287}, "sites": [["Pb", "1a", 0, 0, 0], ["In", "1d", "1/3", "2/3", 0.5], ["Cr", "1e", "2/3", "1/3", 0], ["Cl", "6l", 0.3883, 0.0588, 0.7776]], "relaxed_in": "r²SCAN+U+rVV10 (U = 1 eV on Cr)", "starting_structure": "a calculated one from the Alexandria database"}, "values": {"magnetic_order": "antiferromagnetic", "kind_of_order_is_decided_in_this_method": true, "net_moment_μB_per_formula_unit": 0.0, "site_moments_μB": {"Cr": [2.77, -2.77]}, "with_spin_orbit": {"sizes_of_spin_moments_μB": {"Cr": 2.77}}, "without_it_on_the_same_k_points": {"sizes_of_spin_moments_μB": {"Cr": 2.77}}, "list_of_orders": [{"order": "the ground state's order (spins opposed in all of the Cr–Cr pairs at 6.29 Å and 2/3 at 6.93 Å)", "energy_meV_per_magnetic_atom": -2.8}, {"order": "spins opposed in none of the Cr–Cr pairs at 6.29 Å and 2/3 at 6.93 Å", "energy_meV_per_magnetic_atom": -1.0}, {"order": "spins opposed in all of the Cr–Cr pairs at 6.29 Å and none at 6.93 Å", "energy_meV_per_magnetic_atom": -0.8}, {"order": "parallel spins", "energy_meV_per_magnetic_atom": 0}]}, "ground_state": {"method": "r²SCAN+U+rVV10", "program": "dft", "energy_above_hull_meV_per_atom": 84}, "notes_on_the_results": {"notes": ["By their coarse meshes of k-points, the list's energies can be several meV off.", "Spins are opposed in all of the Cr–Cr pairs at 6.29 Å and in 2/3 at 6.93 Å. The spins form alternating (101) layers, 4.3 Å apart. With its spins parallel, the net moment is 3.00 μB per formula unit, which counts the spin outside the spheres too.", "This is the lowest state found from five collinear starts. The list's distances and energies, per Cr, are from rougher runs with fewer k-points, on the structure relaxed from parallel spins. With the full k-points, and relaxed only where that promised a gain, this state lies 2.8 meV per Cr below parallel spins. Relaxing this order promised next to no gain, so its structure is the one to which the parallel start relaxed. The list leaves out the state without moments, which lies at +3137."]}}